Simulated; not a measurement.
{"material": "amorphous Zn₅₆Ga₂₆Al₁₀In₈ oxide", "family": "amorphous oxide semiconductors", "design": {"base": "Zn", "second": "Al", "second_percent": 10, "third": "Ga", "third_percent": 26, "fourth": "In", "fourth_percent": 8}, "nominal_atomic_percent": {"Al": 4.5, "Ga": 11.71, "In": 3.6, "O": 54.95, "Zn": 25.23}, "method": "One cell of this glass, which learned potentials quenched from the melt and DFT then relaxed. One cell's values scatter about the glass's. Springs kept the hot anions from pairing. So fast a quench leaves more disorder than a real glass has, and the composition may really crystallise or unmix. VASP then calculated the cells in r²SCAN+rVV10 at one k-point, without spin. A cell counts as relaxed if no force is over 0.15 eV/Å. A learned potential proposes how the ions follow a strain or a field, and directions in which it slides are pinned. That can leave one cell's modulus a fifth too high. The moduli are Voigt's averages, an upper bound. Neighbours are counted within 1.32 times the cation's usual distance to its three nearest anions, and their means are over the cations. The mean bond length averages each kind of bond's median. The formation energy is from the elements' crystals and molecules, whose runs had their own cutoff and k-meshes, with no correction. The electrons' responses are plain r²SCAN's. ε∞ is from our DFT code, by perturbation theory on a 3×3×3 mesh, with the cells as VASP had relaxed them. The ions' part of κ is VASP's, with Born charges from a finite field at one k-point. The spectrum is VASP's, of independent electrons on a 3×3×3 mesh, with the empty bands raised by HSE06's shift. Tauc's line is fitted where α is 30,000 to 200,000 per cm, and no gap is given where it ends well below the cells' lowest transitions. The index is at 633 nm, from our DFT code's ε∞, with that spectrum's dispersion.", "check_against_measurements": {"summary": "Against measurements on dense films and bulk glasses of oxides and oxynitrides, this method's mean error, and its root-mean-square error in a change, were: density 1% low and 5% (45 cases); Young's modulus 18% low and 21% (29 cases); index 1% high and 3% (34 cases); dielectric constant κ 3% low and 37% (76 cases); Tauc gap 13% low and 23% (31 cases, and 1 with no value). Over amorphous materials of all sorts, they were 1% high and 2% for 50 bond lengths, and 1% high and 13% for 53 coordination numbers. No formation energy or thermal conductivity was compared. Those cases had ε∞ from VASP's finite field at one k-point, so the index and κ with our DFT code's ε∞ haven't been compared with measurements.", "properties": {"density": {"bar": "met", "least_change_taken_as_resolved": "12%"}, "Young's modulus": {"bar": "missed, with an error in a change of 21% (23% among films), against a bar of 11% and 64% for predicting no change", "least_change_taken_as_resolved": "26%"}, "refractive index": {"bar": "missed, with an error in a change of 4.1% among films, against a bar of 3.5% and 19% for predicting no change", "least_change_taken_as_resolved": "7%"}, "dielectric constant κ": {"bar": "missed, with an error in a change of 37% (45% among films), against a bar of 15% and 90% for predicting no change", "least_change_taken_as_resolved": "57%"}, "mean bond length": {"bar": "missed, with an error in a change of 2.7% among films, against a bar of 2% and 22% for predicting no change", "least_change_taken_as_resolved": "4%"}, "mean coordination number": {"bar": "missed, with an error in a change of 13% (15% among films), against a bar of 10% and 69% for predicting no change", "least_change_taken_as_resolved": "17%"}}}, "atoms_in_the_cell": {"Al": 4, "Ga": 12, "In": 4, "O": 55, "Zn": 25}, "density_g_per_cm3": 5.291, "youngs_modulus_gpa": 95.49, "mean_coordination": 4.356, "mean_bond_length_angstrom": 1.956, "formation_energy_ev_per_atom": -1.874, "static_dielectric_constant": 12.477, "refractive_index": 1.987, "bulk_modulus_gpa": 110.756, "shear_modulus_gpa": 35.202, "electronic_dielectric_constant": 3.79, "hse06_gap_between_levels_at_gamma_ev": 3.018, "failures": [], "structure_from_the_learned_potential": {"cubic_cell_side_angstrom": 10.731, "positions_angstrom": {"Al": [[0.126, 4.15, 0.301], [2.624, 8.395, 9.656], [3.393, 10.218, 7.254], [6.211, 9.092, 6.346]], "Ga": [[7.053, 7.949, 0.485], [4.129, 8.922, 1.646], [1.288, 1.423, 1.231], [9.585, 6.147, 2.225], [2.772, 5.069, 5.563], [0.339, 9.425, 8.417], [2.659, 2.223, 8.661], [8.857, 0.8, 3.964], [4.393, 10.42, 4.451], [8.249, 9.676, 9.529], [9.099, 10.193, 6.551], [9.313, 5.191, 5.094]], "In": [[0.483, 2.206, 5.961], [7.678, 4.948, 10.023], [4.415, 5.57, 2.68], [1.435, 10.35, 3.817]], "O": [[5.122, 1.119, 0.979], [3.43, 9.97, 2.975], [0.779, 10.483, 1.768], [4.951, 1.388, 4.83], [8.884, 3.194, 8.873], [4.704, 9.072, 7.224], [7.671, 0.539, 10.241], [0.233, 9.461, 6.556], [7.55, 4.687, 5.36], [2.484, 1.828, 10.547], [5.142, 3.575, 3.197], [8.436, 7.316, 3.029], [10.317, 10.571, 9.662], [0.189, 7.228, 1.513], [7.816, 1.983, 4.954], [2.109, 2.087, 2.757], [7.158, 3.138, 0.252], [3.559, 6.95, 9.281], [4.442, 4.512, 0.844], [5.993, 5.516, 8.801], [8.795, 8.57, 0.26], [3.87, 0.904, 8.263], [9.056, 6.083, 8.825], [3.404, 3.898, 8.859], [6.421, 2.644, 7.561], [8.205, 0.872, 2.278], [0.852, 8.12, 9.787], [1.034, 2.253, 7.954], [2.122, 3.329, 5.158], [1.459, 4.45, 1.352], [7.182, 10.422, 6.933], [2.86, 10.485, 5.572], [3.457, 7.229, 1.702], [2.246, 9.465, 8.304], [9.672, 6.884, 5.754], [2.542, 5.557, 3.767], [9.402, 5.105, 0.682], [0.928, 8.301, 4.078], [6.586, 8.636, 9.563], [10.179, 4.905, 3.492], [4.499, 4.871, 6.129], [6.581, 6.235, 0.689], [0.731, 4.925, 9.535], [9.529, 1.211, 6.985], [10.695, 1.102, 4.282], [1.801, 6.127, 6.724], [5.872, 9.38, 4.653], [8.773, 9.839, 4.733], [9.072, 8.95, 8.048], [6.044, 8.999, 1.717], [10.541, 2.406, 0.483], [10.033, 3.961, 6.301], [6.748, 7.445, 6.68], [5.576, 6.634, 3.905], [3.501, 9.452, 0.008]], "Zn": [[4.854, 5.942, 10.391], [10.178, 4.559, 8.128], [8.684, 1.948, 0.769], [2.341, 5.561, 8.512], [5.493, 7.515, 8.37], [10.345, 6.714, 10.203], [2.855, 3.746, 0.246], [5.116, 4.091, 7.786], [9.673, 8.233, 4.194], [1.291, 3.95, 3.237], [10.131, 1.607, 8.919], [3.607, 2.488, 3.974], [5.54, 2.942, 1.33], [6.045, 5.944, 5.603], [8.531, 7.18, 7.359], [10.606, 9.167, 0.75], [1.741, 7.085, 2.685], [6.689, 8.07, 3.428], [0.875, 7.671, 6.006], [6.693, 0.135, 1.333], [4.08, 0.502, 10.269], [6.644, 3.324, 4.272], [7.08, 2.063, 9.245], [8.315, 2.902, 6.782], [6.29, 1.232, 6.197]]}}, "structure_relaxed_by_dft": {"cubic_cell_side_angstrom": 10.714, "positions_angstrom": {"Al": [[0.118, 4.144, 0.297], [2.625, 8.388, 9.636], [3.387, 10.217, 7.232], [6.206, 9.086, 6.337]], "Ga": [[7.04, 7.921, 0.496], [4.121, 8.908, 1.643], [1.29, 1.406, 1.222], [9.562, 6.124, 2.215], [2.765, 5.068, 5.552], [0.344, 9.413, 8.399], [2.668, 2.225, 8.647], [8.829, 0.789, 3.963], [4.388, 10.424, 4.443], [8.208, 9.65, 9.492], [9.094, 10.169, 6.539], [9.303, 5.175, 5.091]], "In": [[0.489, 2.18, 5.956], [7.66, 4.927, 9.995], [4.425, 5.566, 2.667], [1.429, 10.33, 3.815]], "O": [[5.101, 1.108, 0.987], [3.419, 9.948, 2.978], [0.781, 10.451, 1.771], [4.951, 1.414, 4.836], [8.868, 3.197, 8.865], [4.686, 9.06, 7.188], [7.649, 0.532, 10.223], [0.252, 9.461, 6.523], [7.535, 4.678, 5.37], [2.487, 1.82, 10.522], [5.129, 3.58, 3.199], [8.414, 7.296, 3.02], [10.311, 10.554, 9.662], [0.175, 7.218, 1.498], [7.796, 1.975, 4.962], [2.105, 2.075, 2.757], [7.134, 3.127, 0.253], [3.569, 6.952, 9.25], [4.426, 4.497, 0.843], [5.987, 5.518, 8.785], [8.785, 8.531, 0.236], [3.895, 0.913, 8.235], [9.038, 6.069, 8.811], [3.407, 3.905, 8.846], [6.409, 2.642, 7.555], [8.199, 0.859, 2.266], [0.861, 8.095, 9.754], [1.038, 2.238, 7.943], [2.112, 3.322, 5.159], [1.441, 4.456, 1.358], [7.178, 10.397, 6.965], [2.842, 10.509, 5.561], [3.458, 7.202, 1.666], [2.251, 9.473, 8.294], [9.667, 6.874, 5.741], [2.548, 5.553, 3.754], [9.369, 5.079, 0.673], [0.937, 8.279, 4.058], [6.552, 8.615, 9.552], [10.166, 4.883, 3.485], [4.497, 4.857, 6.109], [6.563, 6.2, 0.703], [0.735, 4.913, 9.522], [9.519, 1.204, 6.986], [10.668, 1.091, 4.274], [1.797, 6.127, 6.72], [5.882, 9.402, 4.648], [8.737, 9.799, 4.725], [9.079, 8.92, 8.035], [6.037, 8.985, 1.72], [10.527, 2.398, 0.472], [10.03, 3.943, 6.291], [6.741, 7.444, 6.665], [5.545, 6.658, 3.905], [3.5, 9.443, 0.001]], "Zn": [[4.832, 5.934, 10.382], [10.18, 4.561, 8.104], [8.667, 1.947, 0.762], [2.336, 5.561, 8.509], [5.466, 7.495, 8.347], [10.305, 6.725, 10.193], [2.836, 3.741, 0.252], [5.112, 4.092, 7.772], [9.67, 8.215, 4.168], [1.288, 3.934, 3.239], [10.121, 1.612, 8.925], [3.594, 2.499, 3.978], [5.523, 2.93, 1.339], [6.035, 5.947, 5.59], [8.523, 7.16, 7.34], [10.577, 9.169, 0.736], [1.737, 7.053, 2.656], [6.69, 8.079, 3.443], [0.877, 7.659, 5.986], [6.679, 0.132, 1.333], [4.098, 0.5, 10.231], [6.612, 3.314, 4.295], [7.052, 2.053, 9.237], [8.303, 2.898, 6.781], [6.279, 1.22, 6.213]]}}, "run_times": ["r²SCAN response to a field in our DFT code, 4 runs (100 to 102 atoms): 24 to 34 s each on one H100."]}